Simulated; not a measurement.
{"material": "amorphous Hf₂La₂O₇ on InGaP₂", "family": "amorphous insulators on silicon, germanium and other cubic channels", "design": {"channel": "InGaP2", "host": "La", "guest": "Hf", "share": 0.5, "nitrogen": 0}, "what": "one periodic stack of amorphous Hf₂La₂O₇ and InGaP₂(001), with two interfaces", "formula": "Ga24Hf22In24La22O89P40", "method": "A stack is periodic, with two abrupt interfaces on InGaP₂(001), and has no native oxide, interlayer, hydrogen or fixed charge. Both of the channel's faces end in Ga and In. The insulator has just enough extra anions to take the electrons of the faces' cut bonds. The channel is an unstrained, ordered cell of eight atoms, and not a random alloy. The insulator was melted and quenched between the faces by the learned potential PET-MAD, with every mass set to 25 u, under restraints that keep the channel whole, its back bonds free of anions, the anions apart and the film unpolarised. Then r²SCAN relaxed it for up to about eight steps at one k-point, with the channel's inner planes held, and lined up the two sides by the potentials at their atoms. The insulator's edges are medians over 6 cells of the glass alone, which PET-MAD quenched and r²SCAN relaxed. They are from PBE0 with 1/ε∞ of exact exchange, in one snapshot of PET-MAD's zero-point and 300 K vibrations. The channel's edges are HSE06's at r²SCAN's lattice, with the valence edge raised as spin–orbit coupling raises r²SCAN's. The code is our DFT code, but for the channel's lattice and spin–orbit shift and the glass's ε∞, which are VASP's.", "check_against_measurements": {"summary": "This method failed its check, against internal photoemission from one group on 12 channels and photoemission from seven groups on silicon. Between channels, a change in the insulator's conduction edge over the channel's valence edge was 0.68 eV off (root mean square), where 0.5 was allowed and predicting no change gives 0.70. A change of insulator was 0.69 eV off for electrons, against 0.64, and 0.87 for holes, against 0.92. Without silica, both were about twice as far off as predicting no change. Against internal photoemission, the conduction edges of insulators other than silica lay 0.5 eV too low on silicon, on average, and 0.5 eV too high on germanium. Barriers for holes were 0.7 eV too high on average, and Al₂O₃'s and HfO₂'s on silicon 0.9 to 2.3 eV too high. Nine of the alloy channels weren't compared, SiGe among them. The channel's gap, which the barrier for electrons subtracts, is unchecked, as are the density, the permittivity and the bonds.", "properties": {}}, "caveats": ["The potential feels no long-range field, and it sets where the ions near the interface end up, and so the interface's dipole. Melting eight pairs again in r²SCAN moved their mean barriers by up to 0.7 eV, and the standard errors leave that out.", "A stack has a gap if r²SCAN gives it over 0.3 eV at its one k-point. The others are averaged in, and the mean is unsound if they are the majority.", "By our own rule, a cell is partly crystallised if its cations' strongest Bragg peak is over half a perfect crystal's. Glassy ones have 0.15 to 0.4 of it, and some lie between.", "The hybrid's gaps of these glasses can miss those of real films by about 2 eV either way. Silica's is 9.9 eV against a measured 8.9 (Afanas'ev and Stesmans, 2000)."], "this_stack": {"electron_barrier_ev": 1.581, "hole_barrier_ev": 2.442, "r2scan_gap_at_one_k_point_ev": 2.166}, "mean_of_all_stacks": {"electron_barrier_ev": 1.782, "hole_barrier_ev": 2.241, "percent_with_a_gap": 100.0}, "partly_crystallised": false, "strongest_bragg_peak_of_the_cations": 0.243, "mean_atom_of_the_channel_faces": {"bonds_to_insulator_anions": 2.375, "bonds_to_insulator_cations": 0.062, "bonds_along_the_face": 0.0, "share_with_under_four_bonds": 0.0}, "largest_force_left_ev_angstrom": 0.131, "quench_ps": 13.8, "structure_from_learned_potential": {"lattice_angstrom": [[11.355, 0.0, 0.0], [0.0, 11.355, 0.0], [0.0, 0.0, 31.799]], "sites_fractional": [["Ga", 0.0092, 0.9917, 0.4453], ["In", 0.291, 0.2719, 0.4532], ["Ga", 0.975, 0.4974, 0.4525], ["In", 0.2723, 0.7545, 0.4379], ["Ga", 0.4988, 0.9949, 0.4343], ["In", 0.7791, 0.2699, 0.4496], ["Ga", 0.5124, 0.4944, 0.4438], ["In", 0.7115, 0.7219, 0.4533], ["P", 0.1164, 0.3742, 0.4112], ["P", 0.3914, 0.143, 0.3985], ["P", 0.1086, 0.8612, 0.3992], ["P", 0.3968, 0.6171, 0.3991], ["P", 0.6253, 0.3647, 0.4022], ["P", 0.9002, 0.1315, 0.4043], ["P", 0.6254, 0.8678, 0.4006], ["P", 0.8753, 0.6292, 0.4061], ["Ga", 0.0086, 0.2551, 0.3584], ["In", 0.2514, 0.0014, 0.3595], ["Ga", 0.991, 0.7438, 0.3568], ["In", 0.2443, 0.4949, 0.359], ["Ga", 0.5067, 0.2562, 0.3548], ["In", 0.7591, 0.0061, 0.3585], ["Ga", 0.5031, 0.752, 0.3552], ["In", 0.7515, 0.5014, 0.3579], ["P", 0.1144, 0.125, 0.3124], ["P", 0.3856, 0.375, 0.3124], ["P", 0.1144, 0.625, 0.3124], ["P", 0.3856, 0.875, 0.3124], ["P", 0.6144, 0.125, 0.3124], ["P", 0.8856, 0.375, 0.3124], ["P", 0.6144, 0.625, 0.3124], ["P", 0.8856, 0.875, 0.3124], ["Ga", 0.0, 0.0, 0.2678], ["In", 0.25, 0.25, 0.2678], ["Ga", 0.0, 0.5, 0.2678], ["In", 0.25, 0.75, 0.2678], ["Ga", 0.5, 0.0, 0.2678], ["In", 0.75, 0.25, 0.2678], ["Ga", 0.5, 0.5, 0.2678], ["In", 0.75, 0.75, 0.2678], ["P", 0.1144, 0.375, 0.2232], ["P", 0.3856, 0.125, 0.2232], ["P", 0.1144, 0.875, 0.2232], ["P", 0.3856, 0.625, 0.2232], ["P", 0.6144, 0.375, 0.2232], ["P", 0.8856, 0.125, 0.2232], ["P", 0.6144, 0.875, 0.2232], ["P", 0.8856, 0.625, 0.2232], ["Ga", 0.0, 0.25, 0.1785], ["In", 0.25, 0.0, 0.1785], ["Ga", 0.0, 0.75, 0.1785], ["In", 0.25, 0.5, 0.1785], ["Ga", 0.5, 0.25, 0.1785], ["In", 0.75, 0.0, 0.1785], ["Ga", 0.5, 0.75, 0.1785], ["In", 0.75, 0.5, 0.1785], ["P", 0.1144, 0.125, 0.1339], ["P", 0.3856, 0.375, 0.1339], ["P", 0.1144, 0.625, 0.1339], ["P", 0.3856, 0.875, 0.1339], ["P", 0.6144, 0.125, 0.1339], ["P", 0.8856, 0.375, 0.1339], ["P", 0.6144, 0.625, 0.1339], ["P", 0.8856, 0.875, 0.1339], ["Ga", 0.0034, 0.9991, 0.0899], ["In", 0.2546, 0.2469, 0.0875], ["Ga", 0.0045, 0.4963, 0.0901], ["In", 0.2498, 0.7507, 0.0871], ["Ga", 0.5, 0.0004, 0.0874], ["In", 0.7501, 0.2503, 0.0889], ["Ga", 0.5003, 0.5015, 0.0898], ["In", 0.744, 0.7534, 0.0879], ["P", 0.123, 0.3782, 0.0427], ["P", 0.387, 0.1242, 0.0399], ["P", 0.1203, 0.8877, 0.0423], ["P", 0.3827, 0.6153, 0.0426], ["P", 0.6224, 0.387, 0.0452], ["P", 0.8943, 0.1271, 0.0462], ["P", 0.6168, 0.8835, 0.0405], ["P", 0.8867, 0.6193, 0.0479], ["Ga", 0.0137, 0.2447, 0.9999], ["In", 0.2521, 0.0061, 0.9875], ["Ga", 0.9975, 0.7513, 0.0074], ["In", 0.2434, 0.5, 0.9903], ["Ga", 0.5126, 0.2607, 0.0017], ["In", 0.7802, 0.0073, 0.994], ["Ga", 0.4808, 0.7612, 0.002], ["In", 0.7793, 0.4868, 0.9967], ["La", 0.8046, 0.1337, 0.7543], ["La", 0.4875, 0.1505, 0.7318], ["Hf", 0.7394, 0.7641, 0.9446], ["O", 0.6636, 0.6566, 0.6369], ["O", 0.6661, 0.1031, 0.6847], ["O", 0.8547, 0.3196, 0.7104], ["O", 0.9708, 0.9543, 0.5609], ["O", 0.3618, 0.4294, 0.8012], ["O", 0.716, 0.7888, 0.5139], ["O", 0.6751, 0.9438, 0.9426], ["O", 0.9421, 0.9617, 0.8734], ["O", 0.2202, 0.1575, 0.6071], ["O", 0.2097, 0.3526, 0.7485], ["Hf", 0.271, 0.2466, 0.918], ["Hf", 0.7404, 0.435, 0.7429], ["Hf", 0.0682, 0.8548, 0.6961], ["La", 0.7812, 0.2643, 0.9211], ["O", 0.2765, 0.4387, 0.5822], ["O", 0.6122, 0.5799, 0.4774], ["O", 0.1115, 0.6585, 0.9764], ["La", 0.999, 0.5001, 0.9207], ["O", 0.5161, 0.5046, 0.8783], ["La", 0.4116, 0.0697, 0.6082], ["O", 0.8294, 0.6104, 0.9437], ["La", 0.7303, 0.9605, 0.8463], ["O", 0.8882, 0.1009, 0.9487], ["O", 0.0675, 0.5157, 0.7154], ["O", 0.4186, 0.9545, 0.7266], ["Hf", 0.9913, 0.5976, 0.7663], ["O", 0.6695, 0.7773, 0.7983], ["O", 0.6553, 0.8438, 0.7188], ["O", 0.8127, 0.2208, 0.5958], ["O", 0.7689, 0.1941, 0.509], ["O", 0.6698, 0.4048, 0.565], ["Hf", 0.2435, 0.2896, 0.8067], ["La", 0.7614, 0.985, 0.527], ["La", 0.8681, 0.6099, 0.6495], ["O", 0.1032, 0.2608, 0.676], ["O", 0.5007, 0.0156, 0.4922], ["O", 0.185, 0.1336, 0.8813], ["O", 0.5134, 0.9188, 0.6469], ["La", 0.2761, 0.5464, 0.863], ["O", 0.1305, 0.1643, 0.9646], ["O", 0.299, 0.7596, 0.879], ["O", 0.1062, 0.652, 0.8922], ["O", 0.1454, 0.6157, 0.797], ["La", 0.0976, 0.1294, 0.5498], ["O", 0.8904, 0.6893, 0.8098], ["O", 0.8512, 0.8663, 0.6839], ["O", 0.8665, 0.7297, 0.5899], ["O", 0.1896, 0.4043, 0.9304], ["Hf", 0.3199, 0.9857, 0.4985], ["La", 0.0391, 0.8031, 0.8438], ["O", 0.0459, 0.5868, 0.4936], ["O", 0.8426, 0.9443, 0.7814], ["O", 0.5805, 0.6765, 0.9611], ["O", 0.614, 0.1876, 0.8852], ["O", 0.6549, 0.4843, 0.7962], ["O", 0.912, 0.4399, 0.7793], ["O", 0.3177, 0.1271, 0.7855], ["O", 0.4233, 0.355, 0.9615], ["O", 0.6657, 0.4312, 0.9465], ["La", 0.5506, 0.3349, 0.8308], ["O", 0.3378, 0.5927, 0.9396], ["O", 0.0294, 0.7511, 0.6491], ["O", 0.3506, 0.921, 0.4382], ["O", 0.5989, 0.0211, 0.7803], ["O", 0.9918, 0.7716, 0.7438], ["O", 0.3831, 0.8614, 0.8], ["La", 0.0487, 0.7921, 0.5145], ["La", 0.2875, 0.5537, 0.7442], ["O", 0.4879, 0.5951, 0.5605], ["O", 0.8627, 0.4093, 0.4823], ["O", 0.0124, 0.3033, 0.5427], ["Hf", 0.5344, 0.8583, 0.7683], ["O", 0.2674, 0.9405, 0.6485], ["La", 0.3001, 0.3506, 0.6459], ["O", 0.4002, 0.6934, 0.6435], ["O", 0.1208, 0.3781, 0.8383], ["O", 0.8593, 0.435, 0.8684], ["O", 0.1278, 0.0009, 0.4879], ["O", 0.285, 0.1662, 0.5085], ["O", 0.757, 0.95, 0.608], ["O", 0.0312, 0.9922, 0.6504], ["O", 0.8944, 0.9226, 0.4775], ["O", 0.1369, 0.015, 0.7232], ["O", 0.4071, 0.4033, 0.4757], ["Hf", 0.9219, 0.8805, 0.6149], ["O", 0.8183, 0.6118, 0.7306], ["O", 0.3569, 0.837, 0.9725], ["Hf", 0.0289, 0.0725, 0.9104], ["La", 0.3255, 0.9594, 0.866], ["O", 0.2608, 0.7969, 0.5014], ["Hf", 0.3742, 0.8357, 0.6798], ["Hf", 0.9444, 0.3113, 0.8299], ["O", 0.2307, 0.801, 0.7202], ["Hf", 0.51, 0.5088, 0.9394], ["O", 0.4066, 0.4798, 0.688], ["Hf", 0.8316, 0.3301, 0.5484], ["Hf", 0.6824, 0.9383, 0.665], ["La", 0.6907, 0.6252, 0.5583], ["Hf", 0.2602, 0.9598, 0.7655], ["O", 0.7522, 0.7792, 0.8841], ["O", 0.5284, 0.9635, 0.8746], ["O", 0.9124, 0.3599, 0.9729], ["O", 0.0147, 0.2274, 0.7762], ["La", 0.7346, 0.603, 0.8468], ["O", 0.8734, 0.8346, 0.9795], ["O", 0.4829, 0.2731, 0.6129], ["La", 0.0844, 0.4962, 0.559], ["O", 0.3758, 0.0987, 0.935], ["O", 0.1586, 0.9204, 0.929], ["O", 0.3371, 0.9446, 0.5588], ["La", 0.6839, 0.2942, 0.6385], ["Hf", 0.5505, 0.068, 0.9246], ["Hf", 0.1699, 0.0972, 0.6659], ["O", 0.3521, 0.2936, 0.8645], ["O", 0.1416, 0.69, 0.5678], ["Hf", 0.0351, 0.3378, 0.7266], ["O", 0.7991, 0.2106, 0.82], ["O", 0.9675, 0.2256, 0.8853], ["La", 0.4625, 0.4003, 0.5484], ["O", 0.6547, 0.4678, 0.6887], ["O", 0.3424, 0.1607, 0.679], ["O", 0.8872, 0.4792, 0.589], ["O", 0.6255, 0.1683, 0.9731], ["O", 0.4701, 0.7055, 0.7239], ["Hf", 0.8057, 0.7952, 0.7509], ["La", 0.3354, 0.7271, 0.5706], ["Hf", 0.5323, 0.6041, 0.6757], ["O", 0.1639, 0.9336, 0.8154], ["O", 0.637, 0.2826, 0.7546], ["Hf", 0.2281, 0.7508, 0.936]]}, "structure_after_r2scan": {"lattice_angstrom": [[11.355, 0.0, 0.0], [0.0, 11.355, 0.0], [0.0, 0.0, 31.799]], "sites_fractional": [["Ga", 0.9978, 0.9882, 0.4435], ["In", 0.2838, 0.2734, 0.4521], ["Ga", 0.962, 0.4953, 0.4542], ["In", 0.2674, 0.7565, 0.4376], ["Ga", 0.4904, 0.9973, 0.435], ["In", 0.7711, 0.2665, 0.4466], ["Ga", 0.5091, 0.4952, 0.4443], ["In", 0.7096, 0.7273, 0.4523], ["P", 0.1095, 0.3756, 0.4118], ["P", 0.3871, 0.1453, 0.3978], ["P", 0.1038, 0.8604, 0.3984], ["P", 0.3937, 0.6187, 0.3994], ["P", 0.6191, 0.3657, 0.4012], ["P", 0.8967, 0.1312, 0.4027], ["P", 0.6187, 0.8711, 0.4005], ["P", 0.8723, 0.6303, 0.406], ["Ga", 0.0077, 0.2549, 0.3581], ["In", 0.2494, 0.9994, 0.3601], ["Ga", 0.9891, 0.7414, 0.3563], ["In", 0.2426, 0.4942, 0.3597], ["Ga", 0.5049, 0.2554, 0.3541], ["In", 0.7561, 0.0039, 0.3583], ["Ga", 0.5011, 0.7513, 0.3553], ["In", 0.7502, 0.5005, 0.3581], ["P", 0.1144, 0.125, 0.3124], ["P", 0.3856, 0.375, 0.3124], ["P", 0.1144, 0.625, 0.3124], ["P", 0.3856, 0.875, 0.3124], ["P", 0.6144, 0.125, 0.3124], ["P", 0.8856, 0.375, 0.3124], ["P", 0.6144, 0.625, 0.3124], ["P", 0.8856, 0.875, 0.3124], ["Ga", 0.0, 0.0, 0.2678], ["In", 0.25, 0.25, 0.2678], ["Ga", 0.0, 0.5, 0.2678], ["In", 0.25, 0.75, 0.2678], ["Ga", 0.5, 0.0, 0.2678], ["In", 0.75, 0.25, 0.2678], ["Ga", 0.5, 0.5, 0.2678], ["In", 0.75, 0.75, 0.2678], ["P", 0.1144, 0.375, 0.2232], ["P", 0.3856, 0.125, 0.2232], ["P", 0.1144, 0.875, 0.2232], ["P", 0.3856, 0.625, 0.2232], ["P", 0.6144, 0.375, 0.2232], ["P", 0.8856, 0.125, 0.2232], ["P", 0.6144, 0.875, 0.2232], ["P", 0.8856, 0.625, 0.2232], ["Ga", 0.0, 0.25, 0.1785], ["In", 0.25, 0.0, 0.1785], ["Ga", 0.0, 0.75, 0.1785], ["In", 0.25, 0.5, 0.1785], ["Ga", 0.5, 0.25, 0.1785], ["In", 0.75, 0.0, 0.1785], ["Ga", 0.5, 0.75, 0.1785], ["In", 0.75, 0.5, 0.1785], ["P", 0.1144, 0.125, 0.1339], ["P", 0.3856, 0.375, 0.1339], ["P", 0.1144, 0.625, 0.1339], ["P", 0.3856, 0.875, 0.1339], ["P", 0.6144, 0.125, 0.1339], ["P", 0.8856, 0.375, 0.1339], ["P", 0.6144, 0.625, 0.1339], ["P", 0.8856, 0.875, 0.1339], ["Ga", 0.0025, 0.9991, 0.0908], ["In", 0.2513, 0.2483, 0.0874], ["Ga", 0.0051, 0.4957, 0.0894], ["In", 0.2471, 0.7516, 0.0875], ["Ga", 0.4983, 0.0013, 0.0876], ["In", 0.7493, 0.251, 0.0902], ["Ga", 0.499, 0.5028, 0.0906], ["In", 0.7428, 0.7541, 0.0882], ["P", 0.1154, 0.3711, 0.0409], ["P", 0.3833, 0.1222, 0.0403], ["P", 0.1169, 0.8887, 0.0429], ["P", 0.3781, 0.6128, 0.0441], ["P", 0.6211, 0.3863, 0.0469], ["P", 0.8891, 0.1242, 0.0483], ["P", 0.6133, 0.8833, 0.0405], ["P", 0.8841, 0.6189, 0.0483], ["Ga", 0.0015, 0.2297, 0.9971], ["In", 0.247, 0.0045, 0.9875], ["Ga", 0.9896, 0.7562, 0.008], ["In", 0.2626, 0.472, 0.992], ["Ga", 0.5118, 0.2581, 0.0044], ["In", 0.7768, 0.0076, 0.995], ["Ga", 0.4743, 0.7597, 0.0042], ["In", 0.7738, 0.486, 0.9978], ["La", 0.7751, 0.1431, 0.7553], ["La", 0.4682, 0.1552, 0.7268], ["Hf", 0.7296, 0.7645, 0.9465], ["O", 0.6329, 0.648, 0.6323], ["O", 0.6463, 0.114, 0.6794], ["O", 0.829, 0.3289, 0.7109], ["O", 0.9573, 0.949, 0.5611], ["O", 0.342, 0.44, 0.8013], ["O", 0.6994, 0.7897, 0.5131], ["O", 0.6806, 0.9506, 0.9403], ["O", 0.9307, 0.9381, 0.8779], ["O", 0.1854, 0.149, 0.6075], ["O", 0.1842, 0.3554, 0.7483], ["Hf", 0.2593, 0.2372, 0.9171], ["Hf", 0.7179, 0.4409, 0.7444], ["Hf", 0.0696, 0.8399, 0.6929], ["La", 0.7778, 0.2631, 0.922], ["O", 0.2379, 0.436, 0.5846], ["O", 0.6107, 0.5832, 0.4755], ["O", 0.0955, 0.6666, 0.9754], ["La", 0.9995, 0.5074, 0.9289], ["O", 0.5043, 0.5004, 0.8813], ["La", 0.3815, 0.0759, 0.6088], ["O", 0.8217, 0.6145, 0.945], ["La", 0.7278, 0.9405, 0.8476], ["O", 0.9011, 0.1086, 0.9537], ["O", 0.0413, 0.519, 0.7147], ["O", 0.3937, 0.9575, 0.7269], ["Hf", 0.9668, 0.6065, 0.7653], ["O", 0.6564, 0.7887, 0.7954], ["O", 0.6333, 0.8788, 0.7186], ["O", 0.7747, 0.2093, 0.5911], ["O", 0.7618, 0.1854, 0.5049], ["O", 0.6396, 0.3983, 0.558], ["Hf", 0.2345, 0.2991, 0.806], ["La", 0.7468, 0.9832, 0.5264], ["La", 0.8299, 0.609, 0.6521], ["O", 0.0715, 0.2547, 0.6779], ["O", 0.4887, 0.018, 0.4927], ["O", 0.1725, 0.1269, 0.8813], ["O", 0.4898, 0.9248, 0.6447], ["La", 0.2806, 0.5346, 0.8679], ["O", 0.1309, 0.1609, 0.9637], ["O", 0.2942, 0.754, 0.8806], ["O", 0.1088, 0.6422, 0.8934], ["O", 0.1224, 0.6255, 0.7947], ["La", 0.0754, 0.1336, 0.5466], ["O", 0.8843, 0.6946, 0.814], ["O", 0.8069, 0.8414, 0.6757], ["O", 0.8505, 0.716, 0.587], ["O", 0.19, 0.3998, 0.9297], ["Hf", 0.3068, 0.9896, 0.4979], ["La", 0.0479, 0.7882, 0.8449], ["O", 0.0217, 0.5829, 0.4975], ["O", 0.8235, 0.9528, 0.7774], ["O", 0.5755, 0.6761, 0.964], ["O", 0.6075, 0.1913, 0.8869], ["O", 0.6418, 0.4852, 0.7997], ["O", 0.8934, 0.4475, 0.7809], ["O", 0.3044, 0.1396, 0.7834], ["O", 0.4187, 0.3623, 0.9677], ["O", 0.6628, 0.4311, 0.9471], ["La", 0.5494, 0.3221, 0.8296], ["O", 0.3343, 0.5897, 0.9431], ["O", 0.0055, 0.7392, 0.6486], ["O", 0.3423, 0.9237, 0.4381], ["O", 0.575, 0.039, 0.7802], ["O", 0.9681, 0.7766, 0.7388], ["O", 0.3673, 0.8717, 0.8006], ["La", 0.0337, 0.7928, 0.5132], ["La", 0.2618, 0.5609, 0.7443], ["O", 0.4605, 0.5931, 0.5563], ["O", 0.846, 0.406, 0.4809], ["O", 0.9861, 0.3087, 0.5456], ["Hf", 0.5188, 0.8743, 0.7689], ["O", 0.2362, 0.9287, 0.6508], ["La", 0.2673, 0.3505, 0.6481], ["O", 0.3801, 0.6957, 0.6421], ["O", 0.1037, 0.3684, 0.8379], ["O", 0.8614, 0.4304, 0.8747], ["O", 0.1148, 0.0053, 0.486], ["O", 0.2726, 0.1706, 0.5083], ["O", 0.7381, 0.9445, 0.6035], ["O", 0.0033, 0.9788, 0.6533], ["O", 0.8829, 0.9157, 0.4748], ["O", 0.1248, 0.0018, 0.7237], ["O", 0.401, 0.4028, 0.4746], ["Hf", 0.901, 0.8673, 0.6139], ["O", 0.7913, 0.6195, 0.7337], ["O", 0.3522, 0.835, 0.9737], ["Hf", 0.0199, 0.0602, 0.9089], ["La", 0.3202, 0.9512, 0.8692], ["O", 0.2474, 0.8002, 0.5003], ["Hf", 0.358, 0.8343, 0.6803], ["Hf", 0.9277, 0.3124, 0.8299], ["O", 0.2194, 0.7703, 0.7166], ["Hf", 0.5089, 0.5104, 0.9417], ["O", 0.3797, 0.4812, 0.6873], ["Hf", 0.8045, 0.3237, 0.546], ["Hf", 0.6588, 0.9469, 0.66], ["La", 0.6671, 0.6193, 0.5549], ["Hf", 0.2453, 0.9778, 0.769], ["O", 0.7211, 0.7667, 0.8856], ["O", 0.5246, 0.9644, 0.8752], ["O", 0.9051, 0.356, 0.9739], ["O", 0.9766, 0.2259, 0.7743], ["La", 0.7371, 0.5918, 0.8496], ["O", 0.8656, 0.8373, 0.9805], ["O", 0.455, 0.2781, 0.6149], ["La", 0.046, 0.5066, 0.5658], ["O", 0.3718, 0.0981, 0.9345], ["O", 0.156, 0.9151, 0.9294], ["O", 0.32, 0.9491, 0.5581], ["La", 0.666, 0.3043, 0.6358], ["Hf", 0.5474, 0.0693, 0.9247], ["Hf", 0.1374, 0.092, 0.6665], ["O", 0.3399, 0.2927, 0.8638], ["O", 0.1235, 0.6953, 0.5676], ["Hf", 0.0095, 0.3421, 0.7276], ["O", 0.7619, 0.2453, 0.8177], ["O", 0.94, 0.1933, 0.8771], ["La", 0.4283, 0.3995, 0.5487], ["O", 0.6367, 0.4773, 0.6897], ["O", 0.3094, 0.1571, 0.6782], ["O", 0.8429, 0.463, 0.5948], ["O", 0.6215, 0.1671, 0.9741], ["O", 0.4645, 0.7131, 0.7213], ["Hf", 0.7828, 0.8079, 0.7452], ["La", 0.3161, 0.732, 0.5702], ["Hf", 0.5065, 0.6025, 0.6743], ["O", 0.1528, 0.9427, 0.8188], ["O", 0.6052, 0.2932, 0.7526], ["Hf", 0.224, 0.7439, 0.9386]]}, "definitions": "The barrier for holes is the channel's valence edge less the insulator's, and that for electrons is the insulator's conduction edge less the channel's. By our own rule, the glass's valence edge passes over one filled level for every 20 anions, which in oxides usually puts it 0.2 to 0.7 eV under the highest, and with nitrogen can put it further. Its conduction edge passes over up to as many empty levels that are spread over fewer than ten atoms.", "run_times": ["r²SCAN and HSE06 on the channel's crystal in our DFT code (8 atoms): 85 s on 16 vCPUs (Intel Xeon).", "melt, quench and vibrations of the glass with PET-MAD, 6 runs (99 atoms): 818 to 2,254 s each on 4 vCPUs (AMD EPYC, Intel Xeon).", "r²SCAN relaxation of the glass in our DFT code, 6 runs (99 atoms): 129 to 934 s each on 16 vCPUs (AMD EPYC, Intel Xeon).", "levels of the glass in our DFT code, once with HSE06 and twice with dielectric-dependent PBE0, 6 runs (99 atoms): 466 to 1,230 s each on 16 vCPUs (AMD EPYC, Intel Xeon).", "melt and quench of the insulator on the channel with PET-MAD, 10 runs (221 atoms): 504 to 1,746 s each on 16 vCPUs (AMD EPYC, Intel Xeon).", "r²SCAN relaxation of the stack in our DFT code, 10 runs (221 atoms): 222 to 866 s each on 16 vCPUs (AMD EPYC, Intel Xeon)."]}